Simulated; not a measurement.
{"material": "amorphous B₇₀Ca₃₀ oxide", "nominal_atomic_percent": {"B": 29.79, "Ca": 12.77, "O": 57.45}, "how_its_cells_were_made": "The learned potential PET-MAD-S 1.6 cooled 6 melts of about 101 atoms (starting temperature 2500 to 2900 K) at 69 to 80 K/ps, with its pressure corrected to DFT's, to 45% of their starting temperature, and then to 300 K in a few ps. VASP, in r²SCAN+rVV10 without spin, then relaxed each glass's atoms and volume at 0 K. Springs kept the hot anions from pairing. So fast a quench leaves more disorder than a real glass has, and the composition may really crystallise or unmix.", "cell": "Number 5 of 6. One cell's values scatter about the glass's.", "atoms_in_the_cell": {"B": 30, "Ca": 12, "O": 57}, "structure": {"method": "A learned potential's quench, last relaxed in r²SCAN+rVV10 by our DFT code.", "cubic_cell_side_angstrom": 10.47, "positions_angstrom": {"B": [[6.09, 10.16, 3.51], [8.54, 5.19, 3.52], [9.35, 0.86, 1.29], [0.96, 9.94, 6.79], [0.43, 6.82, 10.39], [5.7, 5.96, 1.19], [9.83, 1.16, 9.51], [2.55, 1.61, 6.75], [1.06, 2.63, 8.38], [2.42, 8.67, 2.85], [8.1, 3.1, 6.96], [3.93, 7.68, 1.2], [4.83, 5.28, 5.18], [2.44, 5.13, 9.98], [5.82, 6.71, 7.14], [7.13, 4.36, 5.23], [6.94, 1.08, 7.37], [3.94, 3.0, 5.19], [3.72, 1.16, 0.71], [4.54, 5.89, 8.9], [9.63, 4.19, 8.42], [5.59, 10.13, 5.91], [10.33, 2.07, 3.21], [1.09, 4.1, 3.87], [6.86, 3.93, 2.14], [0.27, 9.42, 2.22], [2.63, 5.83, 4.12], [8.21, 9.96, 10.11], [5.73, 1.72, 1.99], [0.91, 7.91, 8.19]], "Ca": [[5.22, 9.46, 9.06], [1.94, 5.16, 6.87], [4.63, 2.77, 9.07], [8.21, 8.03, 2.02], [2.66, 0.89, 3.92], [3.95, 8.13, 5.08], [8.96, 0.16, 4.63], [1.93, 9.85, 10.34], [9.95, 4.38, 0.91], [3.64, 4.09, 2.05], [0.01, 7.57, 5.03], [7.64, 6.64, 9.29]], "O": [[0.44, 1.32, 4.12], [3.62, 8.07, 2.52], [4.16, 4.16, 5.89], [7.39, 8.97, 9.75], [3.68, 0.79, 9.87], [2.83, 0.83, 1.64], [7.11, 6.71, 7.08], [0.56, 3.88, 8.57], [4.81, 2.1, 1.02], [4.87, 6.37, 6.15], [5.81, 4.61, 1.59], [2.1, 6.61, 5.06], [2.24, 9.17, 4.06], [3.11, 5.84, 8.95], [9.72, 6.81, 0.53], [1.29, 5.71, 0.09], [1.83, 5.12, 3.2], [1.47, 9.16, 7.83], [8.37, 4.42, 4.66], [5.68, 0.46, 2.43], [3.8, 8.48, 0.17], [6.07, 1.12, 8.36], [3.64, 1.84, 5.96], [0.44, 1.47, 8.69], [0.32, 3.38, 2.92], [3.99, 5.68, 4.01], [3.94, 2.82, 3.87], [0.85, 7.86, 9.58], [8.07, 4.57, 2.32], [4.35, 6.33, 1.15], [6.78, 0.37, 6.17], [9.93, 9.06, 3.21], [6.69, 2.61, 2.43], [0.09, 10.44, 1.32], [6.7, 6.77, 0.95], [9.19, 10.47, 9.23], [5.11, 7.07, 8.37], [4.89, 9.42, 6.77], [5.35, 4.89, 9.21], [9.22, 1.59, 2.53], [6.97, 3.54, 6.32], [1.42, 8.66, 1.89], [6.1, 4.97, 4.61], [9.15, 6.36, 3.5], [8.92, 4.68, 9.4], [5.15, 10.16, 4.57], [0.55, 6.95, 7.35], [1.81, 0.54, 6.46], [9.64, 1.86, 0.19], [2.83, 3.93, 10.39], [7.19, 9.44, 3.58], [2.3, 2.57, 7.74], [1.21, 3.9, 5.16], [10.35, 9.62, 6.1], [9.18, 3.9, 7.16], [8.14, 1.82, 7.39], [8.22, 0.01, 0.93]]}}, "density": {"method": "The volume that VASP's r²SCAN+rVV10 gave after the learned potential's quench.", "known_error": "It was 4% from the measured density (root mean square) in 45 oxide glasses and dense films.", "g_per_cm3": 2.48}, "thermal_conductivity": {"method": "Calculated by the harmonic theory of Allen and Feldman, in r²SCAN+rVV10 without spin, by our plane-wave PAW DFT code. That relaxed the cell's atoms again at its volume, to 0.003 eV/Å, and found its force constants by perturbation theory, at 500 eV and Γ. They were interpolated to 4×4×4 wavevectors, with the long-ranged forces of the Born charges. A mode's diffusivity sums its couplings to the others by the heat flux, and we gave that sum's delta function a Gaussian's standard deviation of 1.7 meV, which is four spacings of the lower half of the modes. The modes have Bose–Einstein statistics, and the structure is frozen at every temperature. Anharmonicity, the long free paths of sound waves, any electrons' heat and a film's interfaces are left out.", "known_error": "It usually reads low, and it failed its check on films. For about 55 bulk oxide glasses at room temperature, it gave a median 0.8 of the measured value, and 0.65 to 1.1 for eight in ten. About a quarter of those were measured as diffusivities, which we multiplied by our own heat capacities. For 19 oxide and nitride films the median was 0.8 too, but that range was 0.5 to 1.6, and it predicted the changes between one laboratory's films no better than assuming none. In–Zn and In–Ga–Zn oxides read 0.45 to 0.75, and no oxide of Hf or Zr could be checked. Other temperatures are nearly unchecked, and the cold values can be much lower still, as Si₃N₄'s was at 100 K.", "at_300_k_w_per_m_k": 0.676, "along_x_y_and_z_at_300_k_w_per_m_k": [0.633, 0.76, 0.635], "by_temperature_w_per_m_k": {"100 K": 0.387, "150 K": 0.502, "200 K": 0.577, "250 K": 0.632, "300 K": 0.676, "400 K": 0.744, "500 K": 0.794, "600 K": 0.83}}, "dielectric_response": {"method": "Perturbation theory in r²SCAN+rVV10 by our DFT code, on a shifted 2×2×2 mesh, with the ions' part from the harmonic modes at Γ. One soft mode can dominate that part in a cell.", "known_error": "These weren't themselves checked against measurements. In 356 oxide cells both constants were a median 2% above those of a method in VASP, whose static constant erred by about 25% against measured oxides. That one was 1.6 to 1.8 times too high for five of nine films with much La or Zr, and only 0.4 to 0.6 of the four highest measured constants, those of Nb₂O₅, SrTa₂O₆, LaLuO₃ and a bismuth borate.", "electronic_dielectric_constant": 2.57, "static_dielectric_constant": 6.84, "mean_born_charges_e": {"B": 2.16, "Ca": 2.38, "O": -1.64}}, "run_times": ["r²SCAN+rVV10 relaxation, perturbation theory with a field and Allen–Feldman sums in our DFT code (99 atoms): 350 s on 16 vCPUs (AMD EPYC)."]}